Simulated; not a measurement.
{"formula": "NaBa3MoO6", "space_group": "C2/c", "property": "band gap", "method": {"name": "HSE06, without phonons or spin–orbit coupling", "program": "dft", "known_error": "In our one test on a magnet of a 4d or 5d metal HSE06's gap was about 2 eV wider than the measured one, and in 44 magnetic insulators of 3d metals it missed by 0.7 eV on average."}, "notes": ["The least direct gap is taken within one spin.", "HSE06's band edges were sought on its k-mesh, at points where the ground state's bands lie at or near their edges, and where its own levels pointed to a narrower gap. So a place that symmetry doesn't fix is usually taken from those bands, and is only rough.", "An atomic sphere holds only a third to three quarters of a 4d or 5d ion's spin.", "Coordinates of k are in the reciprocal axes of the conventional cell.", "The remaining notes are on the crystal's structure and ground state.", "The gap in r²SCAN+U may be too narrow, but a U on Mo or W can also open a gap in a crystal that is really a metal.", "r²SCAN+U can choose the wrong magnetic order, or give one to a crystal that really has none.", "A U can give moments to a compound with one d electron that really has none, as it does the metal SrVO₃, and VO₂, whose ions really pair.", "With a U, an order of the d orbitals can distort a crystal far more than it really does."], "caution": "Some of these results are doubtful; see the notes after them.", "structure": {"cell": {"a": 9.981, "b": 10.26, "c": 7.039, "beta": 93.04}, "sites": [["Na", "4e", 0, 0.7436, 0.25], ["Ba", "4e", 0, 0.3966, 0.25], ["Ba", "8f", 0.1742, 0.0708, 0.3948], ["Mo", "4c", 0.25, 0.25, 0], ["O", "8f", 0.0743, 0.1568, 0.0477], ["O", "8f", 0.1437, 0.4122, 0.9192], ["O", "8f", 0.2373, 0.189, 0.7406]], "relaxed_in": "r²SCAN+U (U = 2.7 eV on Mo)", "starting_structure": "a guess, made by putting other elements into another crystal's structure, and relaxing or resizing it with learned potentials"}, "values": {"band_gap_eV": 1.51, "gap_type": "indirect, but nearly direct", "valence_top_at": "near k = (0, 0.4, 0)", "conduction_bottom_at": "zone-boundary point k = (0, 1, 0)", "least_direct_gap_eV": 1.53, "least_direct_gap_at": "zone-boundary point k = (0, 1, 0)", "sizes_of_the_largest_moments_within_atomic_spheres_μB": {"Mo": 0.5}}, "ground_state": {"method": "r²SCAN+U", "program": "dft", "energy_above_hull_meV_per_atom": 0, "band_gap_eV": 1.07, "magnetic_order": "ferromagnetic", "kind_of_order_is_decided_in_this_method": false}, "notes_on_the_results": {"notes": ["Both edges belong to the majority spin.", "HSE06 can hold up moments and open a false gap in a compound of a 4d or 5d metal that is really a metal, as many ruthenates and molybdates are.", "The remaining notes are on the crystal's structure and ground state.", "The crystal's relaxation began in space group R-3c with 22 atoms in the primitive cell, and didn't keep that symmetry.", "The magnetic order is undecided, since the lowest states are too close to rank with confidence.", "The gap depends on the order: in r²SCAN+U and on the same k-points, another state, with opposed spins and no net moment, has a gap that is 0.16 eV wider."]}, "run_times": {"this_property": ["HSE06 single point with band energies, 2 runs (22 atoms, 3×3×3 k-mesh, bands at 6 k-points, spin-polarised): 48 s to 2.8 min each on 16 vCPUs.", "PBEsol+U single point, 2 runs (22 atoms, 8 k-points, spin-polarised): 21 to 24 s each on 4 vCPUs (Intel Xeon).", "PBEsol+U search for the lowest filling of the orbitals (22 atoms, 8 k-points, spin-polarised, light settings): 4.5 min on 4 vCPUs (Intel Xeon).", "Together these used 79 vCPU-minutes."]}}